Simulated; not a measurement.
{"formula": "BiCuO2", "space_group": "Immm", "property": "lattice thermal conductivity", "of": {"temperature_K": 300}, "method": {"name": "harmonic phonons by finite displacements in r²SCAN", "program": "Our DFT code for the forces and phonopy 4.13 for the interpolation, with our own scripts for the force constants and sums", "known_error": "In our tests of r²SCAN, 11 of 136 crystals with a measured structure had an imaginary mode, and in 7 crystals whose lowest mode was at 20i to 73i cm⁻¹, VASP's lay within 9 cm⁻¹ of it."}, "notes": ["Wavevectors q are in the reciprocal axes of the conventional cell.", "The vibrations are calculated without spin–orbit coupling, which can shift them with such heavy atoms.", "The remaining notes are on the crystal's structure and ground state.", "r²SCAN binds monovalent Cu in oxides too weakly against divalent Cu and the metal, by about 0.1 eV for each Cu atom in our test against measurement. So it makes Cu₂O unstable against CuO and Cu, though the real one is stable.", "r²SCAN puts Cu's and Ag's filled d levels too high, so such a compound's gap is typically 0.8 to 1.5 eV too narrow, and can close."], "caution": "The crystal's structure or ground state is in some doubt; see the notes after the results.", "structure": {"cell": {"a": 3.999, "b": 5.915, "c": 11.15}, "sites": [["Bi", "4i", 0, 0, 0.3053], ["Cu", "4g", 0, 0.2204, 0], ["O", "8l", 0, 0.2518, 0.162]], "relaxed_in": "r²SCAN", "starting_structure": "a calculated one from the Alexandria database"}, "values": {"conductivity_W_per_m_K": null}, "ground_state": {"method": "r²SCAN", "program": "our DFT code", "energy_above_hull_meV_per_atom": 95, "magnetic_order": "none"}, "notes_on_the_results": {"notes": ["No conductivity was calculated, since the Boltzmann equation needs every phonon to be real.", "There are imaginary modes at 1 of the 6 wavevectors that were calculated. The lowest calculated mode is 42i cm⁻¹ at q = (2/5, 0, 0). It has 62% of its kinetic energy on O and 31% on Bi. O moves furthest. So the crystal would distort at 0 K, unless zero-point motion prevents it. Heat can make such a structure stable, which harmonic phonons can't show. The interpolation between the waves goes down to 74i cm⁻¹, which may be its own error.", "The remaining notes are on the crystal's structure and ground state.", "Another structure of this formula, one from the Materials Project in space group P2_1/m, lies 46 meV per atom below the crystal."]}, "run_times": {"this_property": ["Our DFT code, r²SCAN single point, 2 runs (8 atoms): 17 s (384 k-points) and 18 s (480 k-points) on 4 vCPUs (AMD EPYC).", "Our DFT code, r²SCAN single point, 38 runs: from 12 s (8 atoms, 384 k-points) to 3.0 min (40 atoms, 96 k-points) on 16 vCPUs, summing to 23 min.", "Our DFT code, r²SCAN DFPT permittivity and Born charges with their ground state (8 atoms, 192 k-points, further k-points of its own for the field's response): 32 s on 16 vCPUs (AMD EPYC).", "phonopy, phonon spectrum and thermal properties from given force constants (8 atoms): 3 s on 4 vCPUs (AMD EPYC).", "phonopy, phonon density of states from given force constants (8 atoms): 2 s on 4 vCPUs (AMD EPYC).", "Together these used 6.3 vCPU-hours."]}}